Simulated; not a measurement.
{"formula": "Rb2AlF5", "space_group": "P4/mmm", "property": "spin–orbit splittings at the band edges", "method": {"name": "r²SCAN with spin–orbit coupling", "program": "dft", "known_error": "In our tests on 11 semiconductors with no atom heavier than tellurium, r²SCAN's split-off energies were typically 5% under the measured ones (in Carrier and Wei, arXiv:cond-mat/0403409), while its gaps are usually too narrow, and its spin splittings have had only one test against measurement (Sakano et al., arXiv:1205.3005)."}, "notes": ["The bands, and so the gap, were made self-consistent with spin–orbit coupling, with no atom moved.", "The crystal has an inversion, which with time reversal keeps every level twofold, so no band's spins are split.", "The remaining notes are on the crystal's structure and ground state.", "The gap of a halide in r²SCAN is typically 25 to 35% too narrow, by our tests."], "values": {"r²SCAN_gap_without_the_coupling_eV": 7.15, "r²SCAN_gap_with_the_coupling_eV": 7.15, "valence_top_at": "Z", "conduction_bottom_at": "Γ", "valence_spin_splitting_meV": 0, "valence_spin_splitting_coefficient_α_eV_Å": 0, "conduction_spin_splitting_meV": 0, "conduction_spin_splitting_coefficient_α_eV_Å": 0}, "structure": {"cell": {"a": 6.199, "c": 3.752}, "sites": [["Rb", "2e", 0, 0.5, 0.5], ["Al", "1a", 0, 0, 0], ["F", "1b", 0, 0, 0.5], ["F", "4j", 0.2041, 0.2041, 0]], "relaxed_in": "r²SCAN", "starting_structure": "a calculated one, made by putting other elements into a structure from the Materials Project or the Crystallography Open Database and relaxing it with the learned potential PET-OMat"}, "ground_state": {"method": "r²SCAN", "program": "dft", "energy_above_hull_meV_per_atom": 0, "magnetic_order": "none"}, "notes_on_the_results": {"notes": ["Without the coupling, the valence edge at Z has three levels within 254 meV. With it, the second pair of levels there lies 255 meV lower than the first, and the third 256 meV lower. The closest fit to one threefold level has a split-off energy of 2.1 meV. That doesn't count as a value, since unrelated levels can fit so small an energy by chance.", "Without the coupling, the conduction edge isn't a threefold level that lies clear of the other bands, so it gets no split-off energy."]}, "run_times": {"this_property": ["r²SCAN+SOC single point with band energies (8 atoms, 72 k-points, with a search for the band edges over many further k-points): 9 s on 16 vCPUs (Intel Xeon)."]}}